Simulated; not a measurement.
{"formula": "C30H24Cl2CuN4O2", "space_group": "P-1", "property": "effective masses", "method": {"name": "r²SCAN+rVV10 without spin–orbit coupling or phonons, as the bare bands' conductivity masses, averaged over each edge's carriers at 300 K", "program": "The DFT code and BoltzTraP2 26.3.1"}, "notes": ["A carrier's mass is the harmonic mean over directions.", "The distance to the next band is the least at one k-point, among the states within 0.1 eV of the edge.", "A density-of-states mass is that of one band with both spins which would hold as many carriers.", "The moments are held in their order, which a real crystal may have lost at 300 K. Another order, even of nearly the same energy, can halve or double a heavy mass.", "Values are capped at 50 mₑ. A heavier mass is only rough, and the interpolation's noise can make it far too light.", "Coordinates of k are in the reciprocal axes of the conventional cell.", "The remaining notes are on the crystal's structure and ground state.", "r²SCAN binds monovalent Cu in halides too weakly against divalent Cu and the metal, by 0.3 to 0.5 eV for each Cu atom in our tests against measurement. So it makes the real CuCl, CuBr and CuI unstable, and halides with less Cu too stable.", "Without a U, the gap in r²SCAN+rVV10 of a compound with moments on an open d shell can be several times too narrow.", "r²SCAN+rVV10 can choose the wrong magnetic order, or give one to a crystal that really has none."], "caution": "Some of these results are doubtful; see the notes after them.", "values": {"electron_mass_mₑ": 8.1, "electron_masses_by_direction_mₑ": {"at 13° from the normal to the bc plane": 4.0, "at 6° from b": 10, "at 4° from the normal to the ab plane": 39}, "electron_density_of_states_mass_mₑ": 6.1, "effective_density_of_conduction_states_at_300_K_per_cm3": 3.8e+20, "conduction_bottom_at": "zone-boundary point k = (0, 0.5, 0)", "distance_to_the_next_conduction_band_of_its_spin_eV": 0.0, "distance_to_the_conduction_bottom_of_the_other_spin_eV": 0.02, "hole_mass_mₑ": 8.5, "hole_masses_by_direction_mₑ": {"at 8° from [101]": 4.5, "at 3° from [10−1]": 8.5, "at 2° from the normal to the ac plane": "over 50"}, "hole_density_of_states_mass_mₑ": 4.0, "effective_density_of_valence_states_at_300_K_per_cm3": 2e+20, "valence_top_at": "zone-boundary point k = (0.5, 0, 0)", "distance_to_the_next_valence_band_of_its_spin_eV": 0.54, "distance_to_the_valence_top_of_the_other_spin_eV": 0.61}, "structure": {"cell": {"a": 7.996, "b": 9.058, "c": 9.518, "alpha": 75.15, "beta": 75.93, "gamma": 80.5}, "sites": [["N", "2i", 0.1043, 0.8254, 0.139], ["N", "2i", 0.2046, 0.5327, 0.9442], ["H", "2i", 0.05, 0.223, 0.3574], ["H", "2i", 0.1099, 0.2365, 0.5993], ["H", "2i", 0.1137, 0.5336, 0.7588], ["H", "2i", 0.1922, 0.347, 0.8556], ["H", "2i", 0.2242, 0.8625, 0.6485], ["H", "2i", 0.2806, 0.5717, 0.383], ["H", "2i", 0.3398, 0.4774, 0.7433], ["H", "2i", 0.3793, 0.9278, 0.1729], ["H", "2i", 0.3961, 0.2431, 0.0118], ["H", "2i", 0.4413, 0.937, 0.4129], ["H", "2i", 0.4474, 0.3133, 0.4293], ["H", "2i", 0.5102, 0.1562, 0.2412], ["Cu", "1a", 0, 0, 0], ["C", "2i", 0.0103, 0.8003, 0.406], ["C", "2i", 0.0449, 0.807, 0.5401], ["C", "2i", 0.1246, 0.6744, 0.9597], ["C", "2i", 0.1328, 0.8426, 0.2754], ["C", "2i", 0.1553, 0.6957, 0.1036], ["C", "2i", 0.2001, 0.8555, 0.5434], ["C", "2i", 0.2127, 0.4682, 0.8182], ["C", "2i", 0.2474, 0.5537, 0.1699], ["C", "2i", 0.2792, 0.4594, 0.0667], ["C", "2i", 0.2866, 0.8949, 0.2762], ["C", "2i", 0.3062, 0.5012, 0.3022], ["C", "2i", 0.3198, 0.8994, 0.4116], ["C", "2i", 0.3727, 0.3162, 0.0904], ["C", "2i", 0.3994, 0.3564, 0.3276], ["C", "2i", 0.4336, 0.267, 0.2224], ["O", "2i", 0.0402, 0.7659, 0.8783], ["Cl", "2i", 0.2703, 0.0541, 0.8672]], "relaxed_in": "r²SCAN+rVV10", "starting_structure": "a measured one from the Crystallography Open Database"}, "ground_state": {"method": "r²SCAN+rVV10", "program": "dft", "energy_above_hull_meV_per_atom": 224, "magnetic_order": "ferromagnetic", "kind_of_order_is_decided_in_this_method": false}, "notes_on_the_results": {"notes": ["Holes, whose edge lies at the zone-boundary point k = (0.5, 0, 0): 4.47 mₑ at 8° from [101], 8.51 at 3° from [10−1] and 97 at 2° from the normal to the ac plane, with a harmonic mean of 8.54. Their density-of-states mass, that of one band with both spins which would hold as many carriers as all their valleys do, is 4.02 mₑ. At the edge's own wavevector, the next band of its spin lies 0.74 eV lower. Among the states within 0.1 eV of the edge, that vertical distance falls to about 0.54 eV. The other spin's edge lies about 0.61 eV lower.", "The gap of these bands, 1.27 eV, is well under HSE06's, 2.47, but HSE06 can overstate the gaps of such compounds, so either may be the nearer.", "The remaining notes are on the crystal's structure and ground state.", "The magnetic order is undecided, since the lowest states are too close to rank with confidence. The spins lie 8.0 Å or more apart and hardly couple, so they would be paramagnetic at all but the lowest temperatures.", "The gap depends on the order: in r²SCAN+rVV10 and on the same k-points, another state, with opposed spins and no net moment, has a gap that is 0.08 eV wider."], "on_the_method": {"known_error": "We have no test on magnets or on crystals of molecules or on bands as narrow as its electrons' and holes', whose masses depend strongly on the functional, and whose real carriers often hop as small polarons."}}, "run_times": {"this_property": ["r²SCAN+rVV10 single point with band energies, 4 runs (63 atoms, 64 k-points, spin-polarised): from 2.5 min (bands at 50 k-points) to 5.0 min (bands at 320 k-points) on 16 vCPUs (Intel Xeon), summing to 15 min.", "BoltzTraP2, band interpolation and Boltzmann transport (63 atoms, 6 bands, 312 irreducible k-points): 2 s on 4 vCPUs (AMD EPYC).", "Together these used 4.0 vCPU-hours."]}}